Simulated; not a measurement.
{"formula": "La4Si2O7Se3", "space_group": "I4_1/amd", "property": "Bader charges", "method": {"name": "r²SCAN, with Bader's analysis of the density", "program": "our DFT code", "known_error": "In our tests on over 100 crystals, our DFT code's and VASP's mean charges of an element differed by 0.01 e in the median, and by about 0.3 e at most, in perchlorates, where our DFT code's match a calculation with all the electrons."}, "notes": ["Sites are numbered by element in the order of the structure's list, and are given only where an element's atoms differ by 0.05 e or more.", "A Bader charge is not an oxidation state: in a salt it's usually smaller, and in an alloy it also counts how the atoms share the space.", "Our own script averages the atoms' charges, and gives any maximum of the density on a bond between two like atoms of a non-metal or metalloid to those atoms.", "The remaining notes are on the crystal's structure and ground state.", "The gap in r²SCAN is typically 20 to 30% too narrow, by our tests."], "structure": {"origin_choice": 2, "cell": {"a": 12.307, "c": 14.75}, "sites": [["La", "16g", 0.1719, 0.4219, 0.875], ["La", "16h", 0, 0.0094, 0.3343], ["Si", "16h", 0, 0.1266, 0.0944], ["O", "8e", 0, 0.25, 0.1376], ["O", "16h", 0, 0.0274, 0.1698], ["O", "32i", 0.1155, 0.1098, 0.0421], ["Se", "4a", 0, 0.75, 0.125], ["Se", "4b", 0, 0.25, 0.375], ["Se", "16f", 0.3529, 0, 0]], "relaxed_in": "r²SCAN", "starting_structure": "a calculated one from the Materials Project"}, "values": {"mean_charges_e": {"La": 2.07, "Si": 3.31, "O": -1.6, "Se": -1.23}, "charges_of_unlike_sites_e": {"O1": -1.7, "O2": -1.57, "O3": -1.59}, "mean_basin_volumes_Å3": {"La": 19.3, "Si": 2.9, "O": 14.5, "Se": 31.8}}, "ground_state": {"method": "r²SCAN", "program": "our DFT code", "energy_above_hull_meV_per_atom": 0, "magnetic_order": "none"}, "run_times": {"this_property": ["Our DFT code, r²SCAN single point with Bader charges (64 atoms, 45 k-points): 52 s on 16 vCPUs (AMD EPYC)."]}}